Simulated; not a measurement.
{"formula": "PtH14C10O4", "space_group": "P-1", "property": "effective masses", "method": {"name": "r²SCAN+rVV10 without spin–orbit coupling or phonons, as the bare bands' conductivity masses, averaged over each edge's carriers at 300 K", "program": "The DFT code and BoltzTraP2 26.3.1", "known_error": "We have no test on crystals of molecules or on bands as narrow as its electrons', whose masses depend strongly on the functional, and whose real carriers often hop as small polarons."}, "notes": ["A carrier's mass is the harmonic mean over directions.", "The distance to the next band is the least at one k-point, among the states within 0.1 eV of the edge.", "Spin–orbit coupling on its heavy atoms can change the masses markedly.", "Values are capped at 50 mₑ. A heavier mass is only rough, and the interpolation's noise can make it far too light.", "Coordinates of k are in the reciprocal axes of the conventional cell.", "The remaining notes are on the crystal's structure and ground state.", "In a crystal of molecules, the gap in r²SCAN+rVV10 was typically 35 to 45% narrower than by G₀W₀ in our tests.", "With spin–orbit coupling a gap in r²SCAN+rVV10 is usually too narrow, so it needn't be nearer the real one than the gap without."], "structure": {"cell": {"a": 5.68, "b": 6.811, "c": 7.897, "alpha": 80.48, "beta": 70.44, "gamma": 64.95}, "sites": [["Pt", "1a", 0, 0, 0], ["H", "2i", 0.117, 0.1274, 0.4933], ["H", "2i", 0.1615, 0.3722, 0.4049], ["H", "2i", 0.3525, 0.5733, 0.7752], ["H", "2i", 0.3837, 0.3881, 0.0727], ["H", "2i", 0.3665, 0.6739, 0.2958], ["H", "2i", 0.4446, 0.1226, 0.3705], ["H", "2i", 0.3572, 0.4178, 0.6124], ["C", "2i", 0.1898, 0.1781, 0.2073], ["C", "2i", 0.228, 0.201, 0.3806], ["C", "2i", 0.2799, 0.2862, 0.88], ["C", "2i", 0.2878, 0.2889, 0.0543], ["C", "2i", 0.4123, 0.4096, 0.7335], ["O", "2i", 0.0684, 0.0534, 0.2154], ["O", "2i", 0.1733, 0.1829, 0.829]], "relaxed_in": "r²SCAN+rVV10", "starting_structure": "a measured one from the Crystallography Open Database"}, "values": {"electron_mass_mₑ": 3.6, "electron_masses_by_direction_mₑ": {"at 14° from [101]": 2.2, "at 12° from [11−1]": 3.7, "at 4° from [1−10]": 9.2}, "electron_density_of_states_mass_mₑ": 5.4, "effective_density_of_conduction_states_at_300_K_per_cm3": 3.2e+20, "conduction_bottom_at": "near k = (0.2, 0.29, 0.34)", "distance_to_the_next_conduction_band_eV": 0.26, "hole_mass_mₑ": 2.6, "hole_masses_by_direction_mₑ": {"at 4° from a": 0.94, "at 4° from the normal to the ac plane": 9.9, "normal to the ab plane": "over 50"}, "hole_density_of_states_mass_mₑ": 5.9, "effective_density_of_valence_states_at_300_K_per_cm3": 3.6e+20, "valence_top_at": "zone-boundary point k = (0.5, 0.5, 0)", "distance_to_the_next_valence_band_eV": 0.68}, "ground_state": {"method": "r²SCAN+rVV10", "program": "dft", "energy_above_hull_meV_per_atom": 189, "magnetic_order": "none"}, "notes_on_the_results": {"notes": ["Holes, whose edge lies at the zone-boundary point k = (0.5, 0.5, 0): 0.94 mₑ at 4° from a, 9.89 at 4° from the normal to the ac plane and 1300 normal to the ab plane, with a harmonic mean of 2.58. Their density-of-states mass, with all bands and valleys, is 5.88 mₑ. At the edge's own wavevector, the next band lies 0.82 eV lower. Among the states within 0.1 eV of the edge, that vertical distance falls to about 0.68 eV.", "The remaining notes are on the crystal's structure and ground state.", "Its volume ends 6% smaller than in the measured structure from which it began. The calculation leaves out thermal and zero-point expansion."]}, "run_times": {"this_property": ["r²SCAN+rVV10 single point with band energies, 6 runs (29 atoms, 48 k-points): from 6 s (bands at 2 k-points) to 16 s (bands at 320 k-points) on 16 vCPUs (AMD EPYC), summing to 66 s.", "BoltzTraP2, band interpolation and Boltzmann transport (29 atoms, 3 bands, 644 irreducible k-points): 9 s on 4 vCPUs (AMD EPYC).", "Together these used 18 vCPU-minutes."]}}